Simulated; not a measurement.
{"formula": "Rb4AgPu3O12", "space_group": "Im-3m", "property": "magnetic ground state among collinear orders", "method": {"name": "r²SCAN", "program": "dft", "known_error": "On compounds of Ce, Yb and the actinides in our tests, it told rightly whether a magnet has a net moment or is an antiferromagnet in 29 of 41, and gave moments to 30 of 43 that have no magnetic order."}, "notes": ["The moments are spins alone, and a site's is that within a sphere whose radius is about 0.4 of its atom's shortest bond.", "A label such as O1 counts that element's sites, in the structure's order.", "The values with spin–orbit coupling rest on a further run, with no atom moved and the spins started along c. All the others leave it out. A small change in an actinide's spin doesn't show that the coupling matters little.", "A partly filled 5f shell has several states in r²SCAN, and a calculation can end in one that is up to 0.1 eV per atom above the lowest, with another gap and another ranking of the magnetic orders.", "The moments on plutonium are the spins alone, without the orbital moment, which opposes the spin and is usually as large or larger. The real moments on plutonium, and their order, may be quite different, or they may vanish.", "r²SCAN puts the filled 5f levels of plutonium too high and the empty ones too low, so the real gap may be much wider than r²SCAN's, as it was by 1.5 to 2 eV in our tests of three dioxides."], "caution": "Some of these results are doubtful; see the notes after them.", "values": {"magnetic_order": "antiferromagnetic", "kind_of_order_is_decided_in_this_method": true, "net_moment_μB_per_formula_unit": 0.0, "site_moments_μB": {"Pu": [1.81, -1.81, 1.09, -1.09], "O1": [0.08, -0.08, 0.02, -0.02], "O2": [0.1, -0.1, 0.05, -0.05]}, "with_spin_orbit": {"sizes_of_spin_moments_μB": {"Pu": {"from": 1.01, "to": 1.65}}}, "without_it_on_the_same_k_points": {"sizes_of_spin_moments_μB": {"Pu": {"from": 1.09, "to": 1.81}}}, "list_of_orders_from_another_structure_or_filling": [{"order": "parallel spins", "energy_meV_per_magnetic_atom": 0}, {"order": "the ground state's order (spins opposed in 1/3 of the Pu–Pu pairs at 4.31 Å and half at 6.10 Å)", "energy_meV_per_magnetic_atom": 9.0}, {"order": "spins opposed in 1/3 of the Pu–Pu pairs at 4.31 Å and 2/3 at 6.10 Å", "energy_meV_per_magnetic_atom": 18.5}, {"order": "spins opposed in all of the Pu–Pu pairs at 4.31 Å and none at 6.10 Å", "energy_meV_per_magnetic_atom": 33}]}, "structure": {"cell": {"a": 8.637}, "sites": [["Rb", "8c", 0.25, 0.25, 0.25], ["Ag", "2a", 0, 0, 0], ["Pu", "6b", 0, 0.5, 0.5], ["O", "12d", 0.25, 0, 0.5], ["O", "12e", 0.2847, 0, 0]], "relaxed_in": "r²SCAN", "starting_structure": "a calculated one from the Alexandria database"}, "ground_state": {"method": "r²SCAN", "program": "dft", "energy_above_hull_meV_per_atom": 0}, "notes_on_the_results": {"notes": ["By their coarse meshes of k-points, the list's energies can be several meV off.", "The runs in the list of orders had another structure, spin state or filling of the orbitals than the ground state, so their energies don't measure the coupling of its spins.", "Spins are opposed in 1/3 of the Pu–Pu pairs at 4.32 Å and in half at 6.11 Å. The spins form (110) layers 3.1 Å apart, two up and two down. The pairs that O bridges at over 140° are Pu–O–Pu at 4.32 Å (180°), 1/3 opposed.", "This is the lowest state found from 14 collinear starts. The list's distances and energies, per Pu, are from rougher runs with fewer k-points, on the structure to which parallel spins first relaxed. With the two compared states relaxed and with the full k-points, this state lies 2.1 meV per Pu below parallel spins. The list leaves out further states, from +33 up.", "Parallel spins gain 64 meV per Pu on leaving the crystal's symmetry, under which the electrons share a degenerate level's orbitals equally. That comes from filling some of those orbitals rather than others, together with the distortion, and mostly from the filling if the atoms hardly move. The comparison of the orders allows for it.", "Spin–orbit coupling, which the search of orders leaves out, splits an f shell's levels by itself, so the real crystal may gain nothing by distorting.", "In its magnetic order, a distortion strains the crystal by up to 0.3% and shifts atoms by up to 0.08 Å, which is averaged out in the structure that is given. Before that averaging, 1/3 of Pu has 6 O (2 at 1.88 and 4 at 2.08 Å) and 2/3 has 6 O (2 at 1.85, 2 at 2.15 and 2 at 2.24 Å).", "The ground state's band edges weren't searched for again with spin–orbit coupling, so its gap with that may be too wide."]}}